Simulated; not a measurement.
{"formula": "Ru", "space_group": "P6_3/mmc", "property": "plasma frequency and Fermi velocity", "method": {"name": "r²SCAN", "program": "The DFT code and BoltzTraP2 26.3.1", "known_error": "In our tests on 28 metals, its plasma frequencies missed the measured ones by 13% in the median and were mostly too high, most of all in the magnets Fe and FeSn, at 1.7 and 2.6 times the measured."}, "notes": ["BoltzTraP2 interpolated the bands from 549 irreducible k-points. The sums over the Fermi surface are at 300 K, without spin–orbit coupling. The plasma frequency is Drude's, unscreened. All electrons are taken to have one mean free path λ, which isn't calculated. Correlations that make electrons heavier are left out."], "structure": {"cell": {"a": 2.704, "c": 4.261}, "sites": [["Ru", "2c", "1/3", "2/3", 0.25]], "relaxed_in": "r²SCAN", "starting_structure": "a measured one from the Crystallography Open Database"}, "values": {"plasma_frequency_eV": 8.99, "rms_fermi_velocity_1e5_m_per_s": 7.29, "resistivity_times_mean_free_path_1e-16_ohm_m2": 4.59, "lowest_plasma_frequency_eV": 8.6, "highest_plasma_frequency_eV": 9.72, "resistivity_times_mean_free_path_along_best_axis_1e-16_ohm_m2": 3.83, "resistivity_times_mean_free_path_along_worst_axis_1e-16_ohm_m2": 5.09}, "measured": ["Measured on Ru (P63/mmc): product of resistivity and mean free path 5.06 10⁻¹⁶ Ω m² (film, by Fuchs' model, Fuchs-Sondheimer fit of resistivity against thickness)."], "ground_state": {"method": "r²SCAN", "program": "dft", "energy_above_hull_meV_per_atom": 0, "magnetic_order": "none"}, "notes_on_the_results": {"notes": ["The plasma frequency is 8.60 eV in the ab plane and 9.72 along c, with a root mean square of 8.99.", "The resistivity times λ is 5.09 × 10⁻¹⁶ Ω m² in the ab plane and 3.83 along c, with a harmonic mean of 4.59."]}, "run_times": {"this_property": ["r²SCAN single point with band energies, 3 runs (2 atoms, 2,025 k-points): from 2 s (bands at 198 k-points) to 3 s (bands at 320 k-points) on 4 vCPUs (AMD EPYC), summing to 8 s.", "BoltzTraP2, band interpolation and Boltzmann transport, 2 runs (2 atoms, 4 bands): 9 s (198 irreducible k-points) and 12 s (549 irreducible k-points) on 4 vCPUs (Intel Xeon).", "Together these used 1.9 vCPU-minutes."]}}